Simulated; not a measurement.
{"formula": "HfAu2", "space_group": "I4/mmm", "property": "relaxed structure and ground state", "method": {"name": "PBE0", "program": "dft", "in_general": "The crystal is relaxed with density functional theory in a plane-wave PAW code, using PBE0, a hybrid functional with a quarter of exact exchange, with spin. DFT starts from a learned potential's guess (PET-MAD or PET-OMat) where that lies near the starting structure, and from the starting structure too where the guess goes far. A few collinear magnetic orders are tried wherever a moment survives, and the relaxation keeps the starting symmetry unless such an order lowers it. All this is at 0 K, for perfectly ordered crystals, without zero-point energy, spin–orbit coupling, a Hubbard U or long-range dispersion forces. Here r²SCAN relaxes each crystal first and searches its magnetic orders. PBE0 then relaxes it again on a coarser k-mesh, and its energy is corrected to the usual mesh by the change that r²SCAN shows between the two. In HSE06, where we tested it, that leaves an error of about 2 meV per atom in an insulator, and up to 20 in a metal. Where both functionals give a crystal no moments and a gap of over 0.15 eV, and r²SCAN shows that the coarser mesh displaces its structure, that is corrected in the same way."}, "notes": ["PBE0 began from r²SCAN's result, and ran on a coarser k-mesh. Its energy is corrected to the usual mesh by the change that r²SCAN shows between the two, which in a metal leaves it uncertain by 5 to 20 meV per atom."], "values": {"volume_Å3_per_atom": 18.36, "density_g_per_cm3": 17.25, "formation_energy_eV_per_atom": -0.576, "band_gap_eV": 0.0, "magnetic_order": "none"}, "structure": {"cell": {"a": 3.555, "c": 8.717}, "sites": [["Hf", "2a", 0, 0, 0], ["Au", "4e", 0, 0, 0.3314]], "relaxed_in": "PBE0", "starting_structure": "a calculated one from the Materials Project", "before_relaxation": {"space_group": "I4/mmm", "cell": {"a": 3.546, "c": 8.713}, "sites": [["Hf", "2a", 0, 0, 0], ["Au", "4e", 0, 0, 0.3326]]}}, "notes_on_the_results": {"notes": ["Relaxed HfAu₂: space group I4/mmm, 3 atoms in the primitive cell, 18.36 Å³ per atom, 17.25 g/cm³", "Neighbours: Hf has 10 Au (2 at 2.89 and 8 at 2.91 Å) and 4 Hf at 3.56 Å. Au has 5 Au (4 at 2.89 and 1 at 2.94 Å) and 5 Hf (1 at 2.89 and 4 at 2.91 Å).", "Formation energy: −0.576 eV per atom, from hcp Hf (space group P6_3/mmc) and fcc Au (space group Fm-3m).", "Magnetism: no moments. r²SCAN gives moments, which didn't survive in PBE0. Weak ones can be lost as a run starts, so that isn't certain.", "r²SCAN had relaxed the crystal to 18.35 Å³ per atom.", "Band gap (PBE0): none, so it is a metal."]}, "run_times": {"this_calculation": ["r²SCAN single point, 7 runs: from 3 s (3 atoms, 576 k-points, spin-polarised, light settings) to 9 s (3 atoms, 4,000 k-points) on 4 vCPUs, summing to 40 s.", "r²SCAN single point, 2 runs (6 atoms, 288 k-points, spin-polarised, light settings): 7 to 12 s each on 16 vCPUs (AMD EPYC).", "r²SCAN relaxation (3 atoms, 864 k-points, spin-polarised, 5 steps): 5 s on 16 vCPUs (AMD EPYC).", "r²SCAN relaxation (3 atoms, 4,000 k-points, spin-polarised, 6 steps): 4 s on one H100 GPU.", "r²SCAN relaxation (3 atoms, 4,000 k-points, 6 steps): 23 s on 4 vCPUs (AMD EPYC).", "PBE0 single point, 3 runs (3 atoms, 432 k-points): from 29 s to 4.0 min (spin-polarised) on 16 vCPUs, summing to 6.2 min.", "PBE0 relaxation (3 atoms, 432 k-points, 4 steps): 4.2 min on 16 vCPUs (AMD EPYC).", "Together these used 2.9 vCPU-hours and 4 s of an H100."]}}